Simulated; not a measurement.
{"formula": "Ca3ZnIn3", "space_group": "C2/m", "property": "Bader charges", "method": {"name": "r²SCAN, with Bader's analysis of the density", "program": "our DFT code", "known_error": "In our tests on over 100 crystals, our DFT code's and VASP's mean charges of an element differed by 0.01 e in the median, and by about 0.3 e at most, in perchlorates, where our DFT code's match a calculation with all the electrons."}, "notes": ["Sites are numbered by element in the order of the structure's list, and are given only where an element's atoms differ by 0.05 e or more.", "A Bader charge is not an oxidation state: in a salt it's usually smaller, and in an alloy it also counts how the atoms share the space.", "Our own script averages the atoms' charges, and gives any maximum of the density on a bond between two like atoms of a non-metal or metalloid to those atoms.", "Electrons between the atoms, as in an electride, count as an atom's unless the density has a maximum there."], "structure": {"cell": {"a": 11.555, "b": 4.565, "c": 15.743, "beta": 109.4}, "sites": [["Ca", "4i", 0.035, 0, 0.3877], ["Ca", "4i", 0.1055, 0, 0.9203], ["Ca", "4i", 0.2451, 0, 0.2327], ["Zn", "4i", 0.2601, 0, 0.6089], ["In", "4i", 0.3587, 0, 0.4567], ["In", "4i", 0.3876, 0, 0.9219], ["In", "4i", 0.4668, 0, 0.7617]], "relaxed_in": "r²SCAN", "starting_structure": "a calculated one from the Alexandria database"}, "values": {"mean_charges_e": {"Ca": 1.36, "Zn": -0.61, "In": -1.15}, "charges_of_unlike_sites_e": {"In1": -0.72, "In2": -1.38, "In3": -1.37}, "mean_basin_volumes_Å3": {"Ca": 16.4, "Zn": 25.0, "In": 40.6}}, "ground_state": {"method": "r²SCAN", "program": "our DFT code", "energy_above_hull_meV_per_atom": 39, "magnetic_order": "none"}, "run_times": {"this_property": ["Our DFT code, r²SCAN single point with Bader charges (14 atoms, 288 k-points): 19 s on 16 vCPUs (AMD EPYC)."]}}